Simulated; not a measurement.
{"formula": "LaRu2GeN", "space_group": "Cmcm", "property": "relaxed structure and formation energy", "method": {"name": "r²SCAN", "program": "dft", "known_error": "On compounds other than oxides and halides in our tests, it missed measured formation enthalpies by 0.06 eV per atom and volumes by 1.6% on average. Its competing phases and elements may have used one too. Put on one zero, their energies agreed within 0.13 meV per atom in nine of ten, but about one magnetic run in fifty ended in another state."}, "notes": ["A learned potential took the relaxation's first steps, and DFT finished it. No distortion of lower symmetry was looked for, except any that an order of spins or orbitals brings, so the crystal may be unstable against one.", "The hull is built from a list of measured and predicted phases of these elements, in the same method. Most of those were relaxed by a learned potential and then loosely by DFT, which in a few left the potential's cell as it was.", "In our tests the cohesive energies of 22 transition metals missed by 0.4 eV per atom on average, and a compound carries its elements' errors in proportion.", "The states at the Fermi level are averaged over about 0.1 eV.", "The formation energy is relative to double hcp La, hcp Ru, diamond Ge and N₂ molecules.", "Our list of phases has no other structure of this formula, so none was compared."], "structure": {"cell": {"a": 3.956, "b": 11.319, "c": 7.273}, "sites": [["La", "4c", 0, 0.4503, 0.25], ["Ru", "8f", 0, 0.1617, 0.0551], ["Ge", "4c", 0, 0.7286, 0.25], ["N", "4a", 0, 0, 0]], "relaxed_in": "r²SCAN", "before_relaxation": {"source": "a calculated one from the Alexandria database", "space_group": "Cmcm", "cell": {"a": 3.972, "b": 11.398, "c": 7.329}, "sites": [["La", "4c", 0, 0.4505, 0.25], ["Ru", "8f", 0, 0.1616, 0.0547], ["Ge", "4c", 0, 0.7286, 0.25], ["N", "4a", 0, 0, 0]]}}, "values": {"formation_energy_eV_per_atom": -0.711, "energy_above_hull_meV_per_atom": 16, "cohesive_energy_eV_per_atom": 5.75, "band_gap_eV": 0.0, "states_at_fermi_level_per_eV_per_atom": 0.46, "unenhanced_sommerfeld_coefficient_mJ_per_K2_per_mol_of_atoms": 1.08, "density_g_per_cm3": 8.72, "volume_Å3_per_atom": 16.28, "magnetic_order": "none", "dimensions_of_bonding": 3, "is_polar": false, "nearest_neighbours_Å": {"Ru–N": 1.87, "Ru–Ge": 2.54, "La–N": 2.75}, "neighbours": {"La": "4 N at 2.75 Å, 3 Ge (1 at 3.15 and 2 at 3.20 Å), 10 Ru (4 at 3.23, 4 at 3.41 and 2 at 3.56 Å) and 2 La at 3.81 Å", "Ru": "1 N at 1.87 Å, 3 Ge (1 at 2.54 and 2 at 2.55 Å), 3 Ru (1 at 2.84 and 2 at 2.92 Å) and 5 La (2 at 3.23, 2 at 3.41 and 1 at 3.56 Å)", "Ge": "6 Ru (2 at 2.54 and 4 at 2.55 Å) and 3 La (1 at 3.15 and 2 at 3.20 Å)", "N": "2 Ru at 1.87 Å (180° apart) and 4 La at 2.75 Å [NRu₂La₄ octahedron, angles 87 to 93°]"}, "shortest_distances_of_other_pairs_Å": {"Ge–Ge": 3.96}, "lowest_mixture_of_other_formulas": [{"formula": "La2RuN3", "space_group": "Immm", "share_of_atoms": 0.4, "formation_energy_eV_per_atom": -1.11, "structure_is_from": "OQMD"}, {"formula": "LaRu2Ge2", "space_group": "I4/mmm", "share_of_atoms": 0.333, "formation_energy_eV_per_atom": -0.738, "structure_is_from": "the Materials Project"}, {"formula": "Ru", "share_of_atoms": 0.156}, {"formula": "Ru2Ge3", "space_group": "Pbcn", "share_of_atoms": 0.111, "formation_energy_eV_per_atom": -0.326, "structure_is_from": "the Materials Project"}], "energy_above_that_mixture_meV_per_atom": 16}, "notes_on_the_results": {"notes": ["Through its 4 N, La shares edges with 4 La, and corners with 4 La (La–N–La 180°). That count leaves out Ru and Ge.", "No lower state came from starting with parallel or opposed spins."]}, "run_times": {"relaxation_and_ground_state": ["The learned potential PET-MAD, first guess at the structure, which DFT may not use (10 atoms): 15 s on 4 vCPUs (AMD EPYC).", "r²SCAN single point, 9 runs (10 atoms): from 11 s (240 k-points, light settings) to 38 s (240 k-points, spin-polarised, light settings) on 4 vCPUs (AMD EPYC), summing to 3.0 min.", "r²SCAN single point, 3 runs (spin-polarised, light settings): from 11 s (10 atoms, 240 k-points) to 15 s (20 atoms, 150 k-points) on 16 vCPUs (AMD EPYC), summing to 37 s.", "r²SCAN relaxation (10 atoms, 240 k-points, 6 steps): 10 s on 16 vCPUs (AMD EPYC).", "r²SCAN single point with band energies (10 atoms, 300 k-points, bands at 244 k-points): 13 s on 16 vCPUs (AMD EPYC).", "Together these used 29 vCPU-minutes."]}}